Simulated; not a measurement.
{"property": "adsorption energy", "adsorbate": "IMe", "adsorbate_name": "1,3-dimethylimidazol-2-ylidene", "adsorbate_formula": "C5H8N2", "surface": "W(110), with half a layer of O in threefold hollows (2×1)", "series": ["Adsorption of IMe on metals with adsorbed O, changing the metal, with its usual cover of O"], "definition": "The energy of the slab with one adsorbate, less those of the relaxed clean slab and the free adsorbate, so that a negative one means binding. It has no zero-point, thermal or spin–orbit term.", "method": "Plane-wave PAW DFT, with a dipole correction and Gaussian smearing of 0.2 eV, extrapolated to none. r²SCAN+rVV10 relaxed the slabs at a cutoff of 570 eV with a Γ-centred 3×3 mesh. rev-vdW-DF2 and vdW-DF2 each relaxed the lowest structure and its references again, with no search of its own (so a looser form may be lower in it) and with the slab scaled to its own lattice, at 510 eV (570 for vdW-DF2). The free adsorbate is in a box, at Γ with 0.01 eV of smearing, relaxed from a conformer that the learned potential OrbMol chose. The DFT code's cutoffs are the middle of a smooth edge, and its single points have its search for lower electronic states. The slab's runs have no spin.", "slab": "The slab was cut from the bulk crystal, with 4 atomic layers. The lowest 2 are held at the bulk's places. Its cell has 64 W and 8 O, and one adsorbate on one side, which is 0.88 per nm².", "search": "The learned potential PET-MAD with D3 and another learned potential proposed poses from 240 starts and 48 further moves. DFT took a few steps in 10 trials, and went on to relax 4. The search was for the whole molecule, and didn't look for its reactions, whose products may lie much lower. Starts were put in contact, so a barrier may lie between the gas and a structure here.", "known_errors": "This sort of face wasn't checked against measurements. On others r²SCAN+rVV10 mostly bound small adsorbates too strongly, with mean errors of 23% for atoms, radicals and CO on bare metals, 31% for other molecules there and 41% on bare conducting compounds. Against the RPA on its own structures, on Cu, Ru, Mo and TiN, r²SCAN+rVV10 bound molecules more strongly by 0.42 eV on average (44%, in 38 cases), and atoms and radicals by 0.45 eV (12%, in 17). rev-vdW-DF2 did so by 21% and 13%. In 70 random cases, two searches that were at least as thorough as this one differed by over 0.05 eV in five (by up to 1.2 eV, or about 50%), and in a sixth only one of them found a minimum with the molecule whole. So a lower structure is missed in a few per cent or more. In 25 cases, 1.3 to 2 times the area moved the energy by 0.02 eV on average (1%), and 0.19 at most. On ten metallic faces two more held layers moved CO's and O's energies by 0.06 eV on average (2%), and by 0.13 at most.", "adsorption_energy_eV": {"r²SCAN+rVV10": -1.92, "rev-vdW-DF2": -1.75, "vdW-DF2": -1.3}, "agreement": "The 3 functionals agree on the sign. They span 0.62 eV, or 32% of r²SCAN+rVV10's value.", "log10_of_the_desorption_rate_per_s": {"about": "Only an estimate, which takes the binding energy for the barrier. Its prefactor of 1e16 per second is assumed, and could be off by two or three powers of ten. Each 0.1 eV of error in the energy is about another, and r²SCAN+rVV10 mostly binds too strongly, so the true rate is probably higher, and may lie outside the range. A reaction may come first.", "150 °C": {"r²SCAN+rVV10": -7, "range_over_the_functionals": [-7, 1]}, "300 °C": {"r²SCAN+rVV10": -1, "range_over_the_functionals": [-1, 5]}}, "in_r²SCAN+rVV10": {"geometry": {"about": "A bond here is a distance within 0.4 Å of the sum of two covalent radii, or 0.3 Å with H.", "binding": "1 of its C is bonded to 1 W of the surface.", "bonds_to_the_surface": {"adsorbate C (which had bonds to 2 N) to surface W (which had 1 O among its neighbours)": {"ang": [2.29], "bond_index_ICOBI": [0.53]}}, "height_of_its_lowest_C_over_the_outermost_O_ang": 1.25, "its_most_changed_bonds_free_and_adsorbed_ang": {"C–H": [[1.086, 1.106], [1.091, 1.087], [1.091, 1.087], [1.091, 1.088]], "C–N": [[1.364, 1.379], [1.364, 1.377], [1.383, 1.372], [1.383, 1.373]]}, "angles_free_and_adsorbed_deg": {"at its bonded C": [[101.7], [102.0]]}, "largest_move_in_the_slab_but_for_H_ang": {"W": 0.29}, "shortest_distance_to_its_periodic_images_ang": 4.99}, "parts_of_the_energy_eV": {"straining_the_slab": 0.54, "straining_the_adsorbate": 0.29, "between_its_periodic_images_without_the_slab": 0.01, "joining_the_two_in_those_shapes": -2.76}, "rVV10's_term_within_the_whole_eV": -0.62, "bader_charges_e": {"net_on_the_adsorbate's_atoms": 0.13, "at_its_closest_bonds_before_and_after": {"adsorbate C (which had bonds to 2 N)": [0.79, 0.68], "surface W (which had 1 O among its neighbours)": [0.38, 0.65]}}, "dipole_of_the_free_adsorbate_debye": 2.51, "work_function_clean_and_covered_eV": [5.13, 3.4], "d_band_centre_of_the_clean_site_from_the_fermi_level_eV": {"W": -0.18}, "other_relaxed_structures": [{"binding": "1 of its C is bonded to 3 W of the surface; 2 of its N are each bonded to 1 W of the surface.", "closest_bonds": ["adsorbate C (which had bonds to 2 N) to surface W (which had 2 O among its neighbours), 2.15 Å", "adsorbate C (which had bonds to 2 N) to surface W (which had 1 O among its neighbours), 2.25 Å"], "energy_from_the_same_zero_eV": -1.86}], "structure": {"about": "In Å, from the slab's nearest atom, with z along the outward normal.", "cell_ang": [[10.951, 0.0, 0.0], [-3.65, 10.325, 0.0], [0.0, 0.0, 29.0]], "adsorbate": ["C -2.44 -0.92 1.91", "N -3.11 0.36 2.07", "C -3.76 0.60 3.25", "C -4.12 1.90 3.24", "N -3.69 2.42 2.05", "C -3.72 3.85 1.83", "C -3.09 1.47 1.25", "H -1.50 -0.78 1.38", "H -2.20 -1.29 2.90", "H -3.07 -1.65 1.41", "H -3.89 -0.16 4.00", "H -4.63 2.51 3.97", "H -4.25 4.31 2.66", "H -2.71 4.25 1.76", "H -4.28 4.10 0.91"], "nearest_atoms_of_the_slab": ["O 0.00 0.00 0.00", "O -1.81 5.18 -0.03", "O -4.58 -2.60 -0.01", "W -2.41 1.68 -0.93", "W -3.29 4.34 -1.23", "W -1.48 -0.82 -1.23", "W -5.93 4.22 -1.18", "O -6.41 2.58 -0.01", "O -0.82 2.66 0.07", "W -4.12 -0.94 -1.18", "W -5.03 1.63 -1.15", "O -5.52 -0.03 0.00", "W -3.17 -3.52 -1.17", "O 0.86 -2.59 -0.01", "O -7.33 5.16 -0.02", "W -4.20 6.92 -1.21", "W -0.44 4.22 -1.17", "W 1.38 -0.93 -1.16"]}}, "as_the_other_functionals_relaxed_it": {"rev-vdW-DF2": {"lattice_longer_by_percent": 0.3, "bond_from_its_C_to_W_ang": 2.3}, "vdW-DF2": {"lattice_longer_by_percent": 2.7, "bond_from_its_C_to_W_ang": 2.39}}, "orbital_levels_from_the_vacuum_eV": {"about": "An empty level within 1.2 eV of the vacuum is left out.", "r²SCAN+rVV10": {"free_adsorbate": {"highest_filled": -5.04}}}, "runs_below": "They are those on the slab with its adsorbate, and any that ran out of memory. The references' had like inputs, and are left out with their warnings. The first steps were stopped after six on purpose, which the DFT code can call a failure.", "run_times": ["relaxations with a learned potential, and not DFT (87 atoms): 35 s on one shared H100.", "search for poses with the learned potential PET-MAD-S 1.6.0 and D3 (87 atoms): 1,007 s on 16 vCPUs (AMD EPYC).", "r²SCAN+rVV10 first steps from several poses in the DFT code, 3 runs (87 atoms): 1,854 to 6,539 s each on 8 vCPUs (AMD EPYC, Intel Xeon).", "r²SCAN+rVV10 relaxation, 4 runs (87 atoms): 773 to 1,189 s each on 8 vCPUs (AMD EPYC, Intel Xeon).", "r²SCAN+rVV10 single point, 3 runs (87 atoms): 297 to 712 s each on 16 vCPUs (AMD EPYC, Intel Xeon).", "run in the DFT code that needed more memory, 2 runs: 116 to 581 s each on 8 vCPUs (AMD EPYC, Intel Xeon).", "rev-vdW-DF2 relaxation (87 atoms): 519 s on 8 vCPUs (AMD EPYC).", "rev-vdW-DF2 single point (87 atoms): 123 s on 16 vCPUs (Intel Xeon).", "vdW-DF2 relaxation (87 atoms): 375 s on 16 vCPUs (AMD EPYC).", "vdW-DF2 single point (87 atoms): 128 s on 16 vCPUs (AMD EPYC)."]}